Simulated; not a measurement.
{"formula": "C7H6CuMo2N4O7", "space_group": "P-1", "property": "surface energy and band edges", "of": {"face": "(0 1 0)", "termination": "H, with N at 0.34 Å, CH at 0.76 Å, half a plane of C2H2 at 1.14 Å, 2 C at 2.13 Å and C at 2.55 Å beneath it as cut"}, "method": {"name": "r²SCAN+rVV10 on a slab", "program": "dft"}, "notes": ["The cut isn't flat, but goes round some atoms.", "The cut breaks 3.2 N–H (1.07 Å) bonds per nm², for the two new faces together.", "The slab is bare and stoichiometric. A learned potential (PET-OMat) chose its cut and starting positions, from which r²SCAN+rVV10 relaxed it.", "The remaining notes are on the crystal's structure and ground state.", "r²SCAN binds monovalent Cu in oxides too weakly against divalent Cu and the metal, by about 0.1 eV for each Cu atom in our test against measurement. So it makes Cu₂O unstable against CuO and Cu, though the real one is stable.", "Without a U, the gap in r²SCAN+rVV10 of a compound with moments on an open d shell can be several times too narrow.", "r²SCAN+rVV10 can choose the wrong magnetic order, or give one to a crystal that really has none."], "caution": "Some of these results are doubtful; see the notes after them.", "structure": {"cell": {"a": 5.088, "b": 9.415, "c": 12.194, "alpha": 110.54, "beta": 94.09, "gamma": 90.74}, "sites": [["Cu", "2i", 0.2483, 0.0719, 0.1193], ["Mo", "2i", 0.1728, 0.0662, 0.7229], ["Mo", "2i", 0.3713, 0.1177, 0.4395], ["C", "2i", 0.0361, 0.6557, 0.7192], ["C", "2i", 0.0667, 0.5007, 0.6646], ["C", "2i", 0.1963, 0.7355, 0.0229], ["C", "2i", 0.2744, 0.5477, 0.2335], ["C", "2i", 0.306, 0.3926, 0.182], ["C", "2i", 0.3114, 0.6096, 0.9486], ["C", "2i", 0.4958, 0.3281, 0.0991], ["O", "2i", 0.0436, 0.1605, 0.4126], ["O", "2i", 0.0543, -0.0029, 0.8297], ["O", "2i", 0.1227, 0.8777, 0.3373], ["O", "2i", 0.3148, 0.2409, 0.8062], ["O", "2i", 0.3398, 0.0447, 0.5685], ["O", "2i", 0.4883, 0.9265, 0.7078], ["O", "2i", 0.485, 0.7069, 0.4841], ["N", "2i", 0.0913, 0.5949, 0.3092], ["N", "2i", 0.1516, 0.2926, 0.2077], ["N", "2i", 0.3136, 0.8637, 0.0194], ["N", "2i", 0.4991, 0.175, 0.055], ["H", "2i", 0.0354, 0.7421, 0.077], ["H", "2i", 0.0832, 0.716, 0.3442], ["H", "2i", 0.1642, 0.738, 0.7037], ["H", "2i", 0.2137, 0.4527, 0.603], ["H", "2i", 0.2662, 0.4907, 0.9303], ["H", "2i", 0.3942, 0.6338, 0.2174]], "relaxed_in": "r²SCAN+rVV10", "starting_structure": "a measured one from the Crystallography Open Database", "slab": {"atoms": 108, "thickness_A": 17.6, "surface_cell": {"a": 5.09, "b": 12.19, "gamma": 85.9}}}, "values": {"surface_energy_J_per_m2": null, "ionisation_energy_eV": null, "electron_affinity_eV": null}, "ground_state": {"method": "r²SCAN+rVV10", "program": "dft", "energy_above_hull_meV_per_atom": 199, "magnetic_order": "antiferromagnetic"}, "notes_on_the_results": {"notes": ["More than 3.5 Å below the face, neighbouring atoms move 0.6 Å against each other as the slab relaxes, so it may no longer be a piece of this crystal. So its figures are unreliable, and none is given as a value.", "The remaining notes are on the crystal's structure and ground state.", "Its volume ends 7% smaller than in the measured structure from which it began. The calculation leaves out thermal and zero-point expansion."], "on_the_method": {"known_error": "None applies, since it gives no value."}}, "run_times": {"this_property": ["The learned potential PET-OMat, first guess at the structure, which DFT may not use (54 atoms): 45 s on 4 vCPUs (AMD EPYC).", "The learned potential PET-OMat, screening and relaxations of candidate slabs, 6 runs: from 10 s (at most 96 atoms) to 24 min (at most 200 atoms, 12 faces) on 16 vCPUs (AMD EPYC), summing to 41 min.", "r²SCAN+rVV10 relaxation in a fixed cell, 7 runs (spin-polarised, cell with vacuum): from 2.4 min (108 atoms, 4 k-points, 12 steps) to 9.4 min (162 atoms, 10 k-points, 12 steps) on 16 vCPUs, summing to 42 min.", "r²SCAN+rVV10 single point, 13 runs (spin-polarised): from 35 s (54 atoms, 24 k-points) to 6.6 min (270 atoms, 6 k-points, cell with vacuum) on 16 vCPUs, summing to 29 min.", "r²SCAN+rVV10 single point with band energies, 4 runs (spin-polarised): from 26 s (54 atoms, 16 k-points, bands at 1 k-point) to 14 min (270 atoms, 6 k-points, bands at 14 k-points, cell with vacuum) on 16 vCPUs, summing to 36 min.", "HSE06 single point with band energies (54 atoms, 16 k-points, bands at 4 k-points, spin-polarised): 95 s on 32 vCPUs (AMD EPYC).", "HSE06 single point, 3 runs (spin-polarised, cell with vacuum): from 6.3 min (162 atoms, 2 k-points) to 8.4 min (108 atoms, 4 k-points) on 16 vCPUs (AMD EPYC), summing to 22 min.", "Together these used 46 vCPU-hours.", "These runs were for 4 cuts of its faces together."]}}